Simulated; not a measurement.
{"formula": "Ag2CdSnS4", "space_group": "Pm", "property": "lattice thermal conductivity", "of": {"temperature_K": 600}, "method": {"name": "the phonons' Boltzmann equation with three-phonon, four-phonon and isotope scattering but none by electrons, and wave-like tunnelling between branches, on forces from r²SCAN+rVV10", "program": "The DFT code, phono3py 4.13 and FourPhonon 1.3, with our own scripts for the force constants", "known_error": "In our tests near 300 K, some in PBEsol, crystals that were too anharmonic for this method or had imaginary modes came out at 0.3 to 4 times the measured value."}, "notes": ["The crystal is taken as perfectly ordered, and any mixing of its elements on one kind of site, as in a solid solution, would usually lower the conductivity, and greatly if their masses differ widely.", "An element's sites are numbered in the order in which the structure lists them.", "The supercells' electrons are smeared by 0.2 eV, which weakens any anomaly that comes from the Fermi surface.", "Wavevectors q are in the reciprocal axes of the conventional cell.", "The values leave out spin–orbit coupling.", "The remaining notes are on the crystal's structure and ground state.", "r²SCAN+rVV10 puts Cu's and Ag's filled d levels too high, so such a compound's gap is typically 0.6 to 1.1 eV too narrow, and can close."], "caution": "Some of these results are doubtful; see the notes after them.", "values": {"conductivity_W_per_m_K": null}, "structure": {"cell": {"a": 6.756, "b": 3.995, "c": 7.219, "beta": 90.7}, "sites": [["Ag", "1a", 0, 0, 0], ["Ag", "1a", 0.491, 0, 0.6425], ["Cd", "1b", 0.031, 0.5, 0.5037], ["Sn", "1b", 0.5033, 0.5, 0.1746], ["S", "1a", 0.1285, 0, 0.6801], ["S", "1a", 0.626, 0, -0.0035], ["S", "1b", 0.1512, 0.5, 0.17], ["S", "1b", 0.6471, 0.5, 0.4773]], "relaxed_in": "r²SCAN+rVV10", "starting_structure": "a calculated one from the Materials Project"}, "ground_state": {"method": "r²SCAN+rVV10", "program": "dft", "energy_above_hull_meV_per_atom": 74, "magnetic_order": "none"}, "notes_on_the_results": {"notes": ["The conductivity isn't settled, since in displacements as large as thermal motion's at 600 K the cubic forces are 34.7% of the harmonic ones, and we trust force constants of the lattice at rest only up to 30%. The fitted force constants give no imaginary phonon.", "Its phonons' widths are on average 26.6% of their frequencies, counting none as over 100%, where we trust this perturbation theory only up to 8%. Without four-phonon scattering, whose calculated rates are unsure once they are so high, the mean width would be 7.8%. The solution itself came to 0.33 W/(m K), as a mean over directions. That and the figures below may be far off, and count as no values. In our tests, crystals that were too anharmonic mostly came out at 0.4 to 0.9 times their measured conductivities, but CuI at 4 times. The force constants were fitted to the forces in 178 randomly displaced supercells, without the long-range forces of Born charges, which need a gap.", "By direction, the solution came to 0.31 W/(m K) along a, 0.44 along b and 0.25 along c.", "In r²SCAN+rVV10 the crystal has no gap, or one of under 0.1 eV. Heat that electrons carry, which is most of a good metal's, is left out, and so is their scattering of phonons. In our test, InAs, InSb and black phosphorus, whose calculated gaps are under 0.1 eV, came within 13% of their measured conductivities. Cu, TiC and θ-TaN came within 15% of the lattice's part in published calculations that have that scattering, but W was 4 times as high. Al was about 2 to 3.5 times as high as published even without it. TiN, HfN, TaC and NbC, which were checked for their high values, were 4 to 9 times as high as published lattice parts.", "The heat capacity is 1.67 MJ/(m³ K). In displacements as large as classical thermal motion's, the cubic forces are 35% of the harmonic ones. The strongest bonds set that figure, which says little of a loosely held atom. Over all the modes, most of which carry little heat, the phonons' widths are on average 26.6% of their frequencies, and would be 7.8% without four-phonon scattering. Four-phonon collisions make 54% of the scattering of those that carry the heat.", "Half of the heat is carried by phonons below 50 cm⁻¹, and nine tenths below 188, in a spectrum that reaches 365 and whose widest gap runs from 134 to 173. Half is carried by free paths of over 0.90 nm, in modes that hold 2.6% of the heat capacity. Half is carried by phonons that are faster than 1.4 km/s, and half by those that live longer than 0.56 ps. These medians follow whichever modes still carry the heat, so more scattering can raise them.", "By frequency, in steps of 25 cm⁻¹ from zero, the shares of the heat are 33, 17, 17, 12, 8, 1, 0, 2, 3 and 1%, with 4% above 250. By branch, counted from the lowest at each wavevector, the first 6 carry 14, 19, 4, 4, 4 and 4%, and the other 18 together 51%.", "These are the 8 modes with the largest shares of the heat on this mesh of 1,377 wavevectors, each with its number of equivalent wavevectors, its frequency, speed and lifetime, and their joint share: branch 2 at q = (0, 1/17, 0), ×2, 6 cm⁻¹, 1.4 km/s, 25 ps, 2.4%; branch 2 at q = (0, 0, 1/9), ×2, 8 cm⁻¹, 1.6 km/s, 18 ps, 2.2%; branch 1 at q = (0, 1/17, 0), ×2, 6 cm⁻¹, 1.3 km/s, 21 ps, 1.7%; branch 2 at q = (1/9, 0, 0), ×2, 8 cm⁻¹, 1.5 km/s, 14 ps, 1.7%; branch 1 at q = (1/9, 1/17, 0), ×4, 10 cm⁻¹, 1.4 km/s, 8.2 ps, 1.4%; branch 1 at q = (1/9, 0, 0), ×2, 7 cm⁻¹, 1.2 km/s, 15 ps, 1.2%; branch 2 at q = (1/9, 1/17, 0), ×4, 13 cm⁻¹, 1.5 km/s, 5.2 ps, 1.0%; branch 2 at q = (1/9, 0, 1/9), ×2, 12 cm⁻¹, 1.6 km/s, 8.2 ps, 1.0%. The modes nearest Γ also stand for the longer waves that the mesh misses, so their shares, and those of the lowest frequencies, depend on the mesh. The four-phonon rates are sampled at random, so the lifetime and share of a mode that is scattered mostly that way can be far off.", "It would be 74% higher without four-phonon scattering, the same with one isotope of each element, and the same by relaxation times, which treat every collision as resisting the flow. Tunnelling between modes gives 66% of it, or 0.22 W/(m K), which is left out of the shares of the heat above. Our own correction for the longest sound waves, which phono3py's mesh samples poorly, gives 3% of the conductivity. In grains of 100 nm, whose walls scatter every phonon, it is 0.33 W/(m K), or 100% as much. That includes 0.22 W/(m K) of tunnelling, which was calculated again with the walls' scattering added to the modes' widths. Of the heat in those grains, tunnelling aside, half is carried below 51 cm⁻¹ and nine tenths below 192, and the lowest three branches carry 35%. With tunnelling, the conductivity within such a grain is 0.30 W/(m K) along a, 0.43 along b and 0.25 along c. Tunnelling isn't calculated again for the mean values without four-phonon scattering and with one isotope of each element, but is held at 0.22 W/(m K).", "By the fitted force constants, the lowest optical mode at Γ is 15 cm⁻¹, moving the atoms mostly along b, with 56% of its kinetic energy on Cd, 27% on Ag (19% on Ag1) and 17% on S (13% on S1); and the lowest mode of the waves that double the cell, at q = (0, 0, 1/2), is 15 cm⁻¹, moving the atoms mostly along b, with 59% of its kinetic energy on Cd, 19% on S (15% on S1) and 12% on Ag (12% on Ag1). Under 40 cm⁻¹ the fit can be off by tens of cm⁻¹, and can hide a weak instability. A mode can be low because its atoms are heavy, so these shares needn't show which atom is held most loosely.", "At 600 K its phonons are strongly damped. Heat then also shifts their frequencies, which is left out, and can change the value by a third or more.", "A separate calculation of its harmonic spectrum, by frozen waves, found no imaginary mode at its own wavevectors.", "The remaining notes are on the crystal's structure and ground state.", "Another structure of this formula, one from OQMD in space group Pc, lies 68 meV per atom below the crystal."]}, "run_times": {"this_property": ["Drawing of randomly displaced supercells: 1 s on 4 vCPUs (Intel Xeon).", "r²SCAN+rVV10 single point, 182 runs: from 12 s (24 atoms, 36 k-points) to 45 s (40 atoms, 4×4×4 k-mesh) on 16 vCPUs (AMD EPYC), summing to 61 min.", "phono3py and FourPhonon, phonon Boltzmann transport with three-phonon scattering and randomly sampled four-phonon processes, after a fit of force constants to given forces (8 atoms, 1,377 three-phonon q-points): 8.8 min on 16 vCPUs (AMD EPYC).", "Together these used 19 vCPU-hours."]}}